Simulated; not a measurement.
{"formula": "C12H12O6P2", "space_group": "P2_1/c", "property": "relaxed structure and formation energy", "method": {"name": "r²SCAN+rVV10", "program": "dft", "known_error": "On molecular and organic crystals with hydrogen in our tests, none with a Hubbard U, it put 14 formation energies 0.1 eV per atom below their measured enthalpies, and made volumes 5% too small, on average. Its competing phases and elements may have used any of our builds. Put on one zero, their energies agreed within 0.13 meV per atom in nine of ten, but about one magnetic run in fifty ended in another state."}, "notes": ["The hull is built from a list of measured and predicted phases of these elements, in the same method. Most of those were relaxed by a learned potential and then loosely by DFT, which in a few left the potential's cell as it was.", "The formation energy leaves out zero-point energy, which matters with so much hydrogen.", "The cohesive energy is relative to free atoms, and not to free molecules.", "An organic compound can lie far above the hull and still keep, since its bonds change only over high barriers.", "The groups are judged by their atoms' distances, and leave out bonds to metals.", "A label such as C1 counts that element's sites, in the structure's order.", "The formation energy is relative to graphite, H₂ molecules, black P (measured enthalpies usually start from red P or else from white P, which lies higher) and O₂ molecules.", "Our list of phases has no other structure of this formula, so none was compared.", "In a crystal of molecules, the gap in r²SCAN+rVV10 was typically 35 to 45% narrower than by G₀W₀ in our tests."], "values": {"formation_energy_eV_per_atom": -0.595, "energy_above_hull_meV_per_atom": 107, "cohesive_energy_eV_per_atom": 5.12, "band_gap_eV": 3.19, "gap_is_direct": false, "least_direct_gap_eV": 3.25, "density_g_per_cm3": 1.78, "volume_Å3_per_atom": 9.17, "magnetic_order": "none", "covalent_groups_of_non_metals_per_formula_unit": {"C12H12O6P2": 1}, "dimensions_of_bonding": 0, "is_polar": false, "nearest_neighbours_Å": {"H–O": 1.01, "C–H": 1.08, "C–C": 1.39, "P–O": 1.51}, "neighbours": {"C1": "3 C (2 at 1.40 and 1 at 1.48 Å)", "C2, C3, C4 and C5": "1 H at 1.08 Å and 2 C at 1.39 to 1.40 Å (C–C–C 120 to 121°)", "C6": "2 C at 1.40 Å (119° apart) and 1 P at 1.78 Å", "H1, H2, H3 and H4": "1 C at 1.08 Å", "H5 and H6": "1 O at 1.01 to 1.02 Å, facing 1 O at 1.51 to 1.55 Å (O–H···O 176°)", "P": "3 O (1 at 1.51, 1 at 1.55 and 1 at 1.56 Å) and 1 C at 1.78 Å", "O1 and O3": "1 H at 1.01 to 1.02 Å and 1 P at 1.55 to 1.56 Å", "O2": "1 P at 1.51 Å"}, "lowest_mixture_of_other_formulas": [{"formula": "CH5PO3", "space_group": "P2_1/c", "share_of_atoms": 0.625, "formation_energy_eV_per_atom": -1.091, "structure_is_from": "the Materials Project"}, {"formula": "C", "share_of_atoms": 0.297}, {"formula": "CH4", "space_group": "I-43m", "share_of_atoms": 0.078, "formation_energy_eV_per_atom": -0.258, "structure_is_from": "the Materials Project"}], "energy_above_that_mixture_meV_per_atom": 107}, "structure": {"cell": {"a": 13.05, "b": 6.896, "c": 6.628, "beta": 100.14}, "sites": [["C", "4e", 0.0498, 0.0019, 0.461], ["C", "4e", 0.0544, 0.0698, 0.2632], ["C", "4e", 0.143, 0.562, 0.0814], ["C", "4e", 0.1478, 0.0785, 0.1913], ["C", "4e", 0.2366, 0.5543, 1.01], ["C", "4e", 0.2401, 0.0181, 0.3146], ["H", "4e", 0.0153, 0.6182, 0.3373], ["H", "4e", 0.1447, 0.6183, 0.2344], ["H", "4e", 0.1488, 0.1319, 0.0377], ["H", "4e", 0.307, 0.6053, 0.107], ["H", "4e", 0.3636, 0.1139, 0.9041], ["H", "4e", 0.4909, 0.6766, 0.7848], ["P", "4e", 0.3604, 0.0408, 0.2245], ["O", "4e", 0.3367, 0.0085, 0.9886], ["O", "4e", 0.4087, 0.2382, 0.2753], ["O", "4e", 0.4249, 0.6308, 0.83]], "relaxed_in": "r²SCAN+rVV10", "before_relaxation": {"source": "a measured one from the Crystallography Open Database", "space_group": "P2_1/c", "cell": {"a": 13.055, "b": 7.085, "c": 6.729, "beta": 98.18}, "sites": [["C", "4e", 0.0505, 0.0025, 0.4597], ["C", "4e", 0.0575, 0.0722, 0.2703], ["C", "4e", 0.1409, 0.5623, 0.0719], ["C", "4e", 0.1506, 0.0811, 0.1963], ["C", "4e", 0.2348, 0.5544, 0.9996], ["C", "4e", 0.241, 0.0189, 0.3116], ["H", "4e", 0.0022, 0.613, 0.309], ["H", "4e", 0.1353, 0.608, 0.202], ["H", "4e", 0.1538, 0.13, 0.065], ["H", "4e", 0.2952, 0.594, 0.081], ["H", "4e", 0.371, 0.096, 0.928], ["H", "4e", 0.476, 0.666, 0.774], ["P", "4e", 0.362, 0.0417, 0.2219], ["O", "4e", 0.342, 0.0178, 0.9933], ["O", "4e", 0.4107, 0.228, 0.2797], ["O", "4e", 0.422, 0.6294, 0.815]]}}, "measured": ["Measured at 293 K: a = 13.055 Å, b = 7.085 Å, c = 6.729 Å and β = 98.18° (Acta Crystallographica C, 2007; COD 2016012). The relaxed volume is 4.7% smaller. In the measured cell, the relaxed fractional coordinates put every atom but H within 0.11 Å of its measured place, and every H within 0.25 Å. A measured place of H is often rough, above all where it was found with X-rays, which hardly see H and put it too near the atom that it is bonded to."], "notes_on_the_results": {"notes": ["DFT reaches this structure both by itself and after a learned potential has taken the relaxation's first steps. No distortion of lower symmetry was looked for, except any that an order of spins or orbitals brings, so the crystal may be unstable against one.", "The strongest bonds, judged by their lengths, form separate C₁₂H₁₂P₂O₆ groups, and the shortest contact between those is H–O at 1.51 Å. Between atoms other than H it is O–O at 2.53 Å.", "No moments survive from a start with parallel spins.", "The band gap is indirect, from Γ to a point near k = (0.35, 0, −0.22). At their nearest, the two edges' k-points lie 0.25 Å⁻¹ apart. The least direct gap lies at the zone-boundary point k = (0.5, 0, 0). Here k is in the reciprocal axes of the conventional cell."]}, "run_times": {"relaxation_and_ground_state": ["The learned potential PET-MAD, first guess at the structure, which DFT may not use (64 atoms): 25 s on 4 vCPUs (AMD EPYC).", "r²SCAN+rVV10 single point, 2 runs (64 atoms, 18 k-points, spin-polarised): 10 to 12 s each on 16 vCPUs (AMD EPYC).", "r²SCAN+rVV10 relaxation, 4 runs (64 atoms): from 15 s (12 k-points, 4 steps) to 38 s (18 k-points, 12 steps) on 16 vCPUs, summing to 92 s.", "r²SCAN+rVV10 single point with band energies, 2 runs (64 atoms, 24 k-points): 21 s (bands at 30 k-points) and 34 s (bands at 55 k-points) on 16 vCPUs (Intel Xeon).", "Together these used 47 vCPU-minutes."]}}